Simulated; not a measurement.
{"formula": "ErI2Br", "space_group": "C2/m", "property": "effective masses", "method": {"name": "r²SCAN+rVV10 without spin–orbit coupling or phonons, as the bare bands' conductivity masses, averaged over each edge's carriers at 300 K", "program": "Our DFT code and BoltzTraP2 26.3.1", "known_error": "We have no test with 4f electrons in the core, and in our tests against HSE06 with spin–orbit coupling, r²SCAN's mean masses were 8% off for the electrons of 12 semiconductors and 13% off for the holes of nine, which were mostly too light."}, "notes": ["The layers lie in the ab plane.", "A carrier's mass is the harmonic mean over directions.", "The distance to the next band is the least at one k-point, among the states within 0.1 eV of the edge.", "Spin–orbit coupling on its heavy atoms can change the masses markedly.", "Real 4f levels, which are left out, can lie within the gap, and then take the place of a band edge.", "Coordinates of k are in the reciprocal axes of the conventional cell.", "The remaining notes are on the crystal's structure and ground state.", "Er is calculated as trivalent, with its 4f electrons held in the core, so their moment and levels are left out. Its PAW file is pslibrary's, regenerated with an added f projector that was set by agreement with VASP.", "The gap in r²SCAN+rVV10 is usually too narrow, but the 4f levels that are left out, above all Pr's and Tb's, can really lie inside a wide gap, and make the real one narrower still.", "With spin–orbit coupling a gap in r²SCAN+rVV10 is usually too narrow, so it needn't be nearer the real one than the gap without.", "The ground state's values with spin–orbit coupling are our DFT code's without it, plus the changes that VASP finds in r²SCAN, since our DFT code can't add it with our PAW files that hold 4f electrons in the core."], "caution": "The crystal's structure or ground state is in some doubt; see the notes after the results.", "values": {"electron_mass_mₑ": 1.1, "electron_masses_by_direction_mₑ": {"at 10° from a": 0.78, "along b": 1.1, "at 10° from the normal to the ab plane": 1.7}, "electron_mass_within_layers_mₑ": 0.92, "electron_density_of_states_mass_mₑ": 2.2, "effective_density_of_conduction_states_at_300_K_per_cm3": 8e+19, "conduction_bottom_at": "zone-boundary point k = (0.5, 0.5, −0.5)", "distance_to_the_next_conduction_band_eV": 0.04, "hole_mass_mₑ": 1.1, "hole_masses_by_direction_mₑ": {"at 4° from [101]": 0.57, "at 5° from [10−1]": 1.8, "along b": 1.9}, "hole_mass_within_layers_mₑ": 1.3, "hole_density_of_states_mass_mₑ": 1.1, "effective_density_of_valence_states_at_300_K_per_cm3": 3.1e+19, "valence_top_at": "zone-boundary point k = (0, 1, 0)", "distance_to_the_next_valence_band_eV": 0.37}, "structure": {"cell": {"a": 7.39, "b": 12.429, "c": 7.287, "beta": 108.99}, "sites": [["Er", "4g", 0, 0.1628, 0], ["I", "8j", 0.2489, 0.1691, 0.7485], ["Br", "4i", 0.2142, 0, 0.2295]], "relaxed_in": "r²SCAN+rVV10", "starting_structure": "a calculated one, made by putting other elements into a structure from the Materials Project or the Crystallography Open Database and relaxing it with the learned potential PET-OMat"}, "ground_state": {"method": "r²SCAN+rVV10", "program": "our DFT code", "energy_above_hull_meV_per_atom": 9, "magnetic_order_without_4f_moments": "none"}, "notes_on_the_results": {"notes": ["The remaining notes are on the crystal's structure and ground state.", "The ground state's band edges weren't searched for again with spin–orbit coupling, so its gap with that may be too wide."]}, "run_times": {"this_property": ["Our DFT code, r²SCAN+rVV10 single point with band energies, 5 runs (8 atoms, 30 k-points): from 11 s (bands at 60 k-points) to 20 s (bands at 288 k-points) on 16 vCPUs, summing to 71 s.", "Our DFT code, r²SCAN+rVV10 single point with band energies (8 atoms, 30 k-points, bands at 23 k-points): 15 s on 4 vCPUs (Intel Xeon).", "BoltzTraP2, band interpolation and Boltzmann transport (8 atoms, 7 bands, 593 irreducible k-points): 40 s on 4 vCPUs (AMD EPYC).", "Together these used 23 vCPU-minutes."]}}